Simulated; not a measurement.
{"material": "amorphous Hf₂Si₂O₅N₂", "defect": "Al in place of Si", "method": "These results are calculated by density functional theory, in the hybrid HSE06 unless a key names another functional. The film is modelled by 6 periodic cells, with no surface, which were chosen from 12 for a low energy, a wide gap and few dangling bonds. First the learned potential PET-MAD-S 1.6 quenched them from the melt at about 70 K/ps, with springs to keep hot anions from pairing. r²SCAN then aged each by keeping whichever of over 100 local disturbances lowered it, and r²SCAN+rVV10 relaxed it to zero stress. Plain r²SCAN then relaxed its atoms once more. Each site is a random Si atom of a cell. The film only relaxes about the defect, and isn't melted or annealed with it, so an impurity that was there during growth may be bonded otherwise. Our plane-wave PAW DFT code relaxed each charge at fixed volume and spin, first in r²SCAN (500 eV) from distorted starts and from the neighbouring charges' structures, and then in HSE06 (450 eV) from the best of those, at Γ. Spin–orbit coupling and zero-point motion are left out. Charged cells have Kumagai and Oba's correction, and vertical levels that of Gake et al., both in our own code, with the film's dielectric constants from perturbation theory in r²SCAN, at Γ in one to three of its cells.", "known_error": "In our tests, mostly on vacancies, H and main-group guests in oxides and nitrides, a site's thermodynamic level in HSE06 moved by 0.05 eV in VASP at the same structures (root mean square), by 0.2 in a cell four times as large, and by 0.2 with 60% more starts, which moved a mean of six sites by 0.1. Most hardly moved, and a few by 1 eV or more. Those starts moved HSE06's vertical levels by 0.4 eV, and formation energies in both HSE06 and r²SCAN by 0.2, apart from two sites in Si₃N₄. Where we compared them, HSE06's gaps of such cells lay from about 1.5 eV under measured ones (SiO₂ and AlN) to about 1 over (Nb₂O₅), so whether a level near an edge is in a real film's gap isn't settled.", "check_against_measurements": "We found no measured level of an identified defect in an amorphous nitride. In HSE06, eleven vertical levels in amorphous oxides were 0.9 eV from measured absorption, photoemission and detrapping energies (root mean square), which misses our bar of 0.6, though an absorption also has the attraction that these leave out. The error in a change was 1.2 eV, against 2.1 for predicting none. HSE06's thermodynamic levels in two silicate glasses failed against redox potentials in melts: under 80% of pairs were in order, and changes were worse than predicting none. A melt compensates each charge and these cells don't, and the errors follow the defect's charge, by about 1 eV for each unit.", "definitions": "A level is the Fermi level at which two relaxed charges are equal in energy, whatever barrier lies between them. A vertical level keeps the atoms of its first charge, and has no attraction between electron and hole. Each method's edges are its own highest filled and lowest empty levels of the same cell with nothing added. They can be tail states, and they and the film's own traps can lie on the miscoordinated atoms that a fast quench leaves. U is the level at which a charge gains an electron less that at which it loses one. It is given only at sites where every carrier is on or beside the defect, and the spin on the Al changes in both steps with no bond between anions made or broken, so its mean needn't be the difference of the mean levels. A carrier counts as spread if under about half of it lies in a sphere of 15 atoms' volume. So small a cell can't hold a shallow, hydrogen-like state. A state with no unpaired electron is spin-restricted. Each method has its own state of each charge, which is the lowest that it found, except that one with a spread carrier has to be 0.7 eV lower to count, and one with a carrier trapped elsewhere 0.5 eV. Charges that weren't tried can be lower, as the film itself can trap further carriers. A bond is any contact within 0.45 Å of the covalent radii's sum that no third atom bridges at over 80°. Formation energies have the Fermi level at the method's own valence edge, and exchange atoms with fcc Al and Si. They leave out what the glass itself gained, where undoing the defect shows a gain. If the Al held all the change, its formal valence would be the charge plus 4. An atom's spin or share is that in its Voronoi cell.", "charges_tried": ["0", "−1"], "site": "2 of 6", "place_angstrom": [8.88, 4.2, 9.13], "bonds_of_the_Si_that_was_there_in_r2scan": "O at 1.61, N at 1.72, N at 1.73, N at 1.75 Å", "the_host_cells_atoms_by_number_of_bonds_in_r2scan": {"Hf": {"5": 5, "6": 8, "7": 7}, "N": {"3": 13, "4": 7}, "O": {"2": 19, "3": 27, "4": 4}, "Si": {"4": 20}}, "structure_before_relaxing_made_from_the_r2scan_host": {"lattice_angstrom": [[11.455, 0.449, -0.121], [0.453, 11.034, -0.232], [-0.119, -0.224, 11.105]], "positions_angstrom": {"Hf1": [3.42, 9.98, 8.93], "Hf2": [8.61, 2.33, 2.65], "Hf3": [7.91, 3.06, 6.14], "Hf4": [0.25, 1.92, 4.17], "Hf5": [-0.2, 7.0, 1.95], "Hf6": [10.84, 3.93, 0.81], "Hf7": [9.55, 0.52, 7.88], "Hf8": [0.76, 9.98, 2.59], "Hf9": [3.11, 8.39, 0.63], "Hf10": [9.37, 10.28, 3.95], "Hf11": [5.69, 11.09, 10.83], "Hf12": [2.98, 0.39, 5.94], "Hf13": [1.41, 6.32, 4.52], "Hf14": [5.5, 1.24, 3.21], "Hf15": [6.29, 0.53, 7.94], "Hf16": [3.27, 5.1, 10.76], "Hf17": [2.29, 0.94, 0.86], "Hf18": [9.76, 4.88, 4.41], "Hf19": [0.36, 7.86, 10.0], "Hf20": [6.05, 4.34, 3.21], "N21": [8.46, 10.96, 8.68], "N22": [3.08, 7.4, 5.21], "N23": [2.16, 9.98, 4.39], "N24": [2.19, 0.65, 9.81], "N25": [6.29, 5.25, 1.44], "N26": [8.78, 5.88, 8.66], "N27": [7.44, 10.06, -0.13], "N28": [10.71, 1.06, 9.57], "N29": [4.09, 0.1, 4.29], "N30": [2.78, 10.25, 1.85], "N31": [2.93, 9.82, 6.92], "N32": [2.13, 4.4, 4.07], "N33": [8.01, 3.86, 4.06], "N34": [10.63, 3.36, 5.56], "N35": [4.58, 7.02, 0.16], "N36": [9.26, 3.08, 7.87], "N37": [-0.98, 0.41, 3.71], "N38": [7.49, 3.8, 10.07], "N39": [7.73, 6.61, -0.03], "N40": [6.3, 3.1, 7.65], "O41": [0.54, 2.04, 8.01], "O42": [11.2, 4.92, 7.79], "O43": [0.82, 2.33, 11.0], "O44": [6.53, 8.11, 1.75], "O45": [3.91, 3.89, 6.26], "O46": [6.66, 2.59, 2.12], "O47": [4.42, 1.39, 6.95], "O48": [11.1, 9.52, 8.19], "O49": [9.49, 1.88, 0.83], "O50": [5.96, 2.63, 5.14], "O51": [1.79, 2.24, 2.57], "O52": [4.78, 4.09, 9.86], "O53": [4.21, 9.72, 10.9], "O54": [8.69, 5.34, 6.08], "O55": [2.98, 4.32, 1.33], "O56": [10.85, 6.48, 3.82], "O57": [11.58, 5.56, 1.39], "O58": [7.63, 0.85, 3.7], "O59": [8.05, 1.13, 6.52], "O60": [10.55, 3.53, 2.95], "O61": [0.82, 8.05, 5.99], "O62": [8.17, 8.98, 4.8], "O63": [8.71, 8.35, 9.28], "O64": [10.08, 4.25, 10.18], "O65": [1.64, 4.99, 6.46], "O66": [6.53, 10.06, 6.5], "O67": [4.14, 8.42, 3.0], "O68": [2.09, 8.86, 9.95], "O69": [10.26, 7.17, 10.86], "O70": [8.84, 4.33, 1.4], "O71": [5.84, 1.65, 9.82], "O72": [10.96, 9.1, 3.27], "O73": [1.96, 2.2, 5.59], "O74": [1.64, 7.04, 2.75], "O75": [5.02, 5.92, 3.86], "O76": [0.81, 6.73, 8.41], "O77": [0.7, 11.24, 0.86], "O78": [10.0, 7.54, 6.67], "O79": [10.16, 10.33, -0.39], "O80": [4.31, 3.11, 3.25], "O81": [2.22, 4.58, 9.08], "O82": [7.4, 7.52, 6.89], "O83": [6.23, 10.66, 1.88], "O84": [4.2, 1.37, 1.28], "O85": [5.68, 8.14, 5.05], "O86": [5.38, 10.52, 8.83], "O87": [10.32, 10.22, 5.98], "O88": [8.74, 9.53, 2.18], "O89": [1.95, 6.81, -0.15], "O90": [0.68, 8.61, 1.0], "Si91": [4.51, 7.39, 4.28], "Si92": [2.3, 8.82, 5.71], "Si93": [6.16, 6.86, 0.78], "Si94": [6.97, 8.68, 5.82], "Si95": [10.39, 0.79, 0.0], "Si96": [8.6, 9.83, 9.92], "Si97": [8.82, 6.91, 10.03], "Si98": [7.32, 9.5, 1.47], "Si99": [0.72, 1.46, 9.56], "Si100": [10.81, 3.46, 7.26], "Si101": [5.08, 2.83, 6.51], "Si102": [8.71, 6.62, 7.13], "Si103": [3.57, 9.97, 3.29], "Si104": [2.44, 3.81, 5.62], "Si105": [7.65, 4.93, 0.45], "Si106": [1.17, 5.21, 8.08], "Si107": [10.91, 8.87, 6.72], "Si108": [6.04, 3.24, 9.4], "Si109": [2.82, 3.57, 2.73], "Al110": [8.88, 4.2, 9.13]}}, "gap_in_hse06_ev": 4.17, "gap_in_r2scan_ev": 3.25, "levels": [{"charges": "0/−1", "above_valence_edge_in_hse06_ev": 0.88, "below_conduction_edge_in_hse06_ev": 3.29, "above_valence_edge_in_r2scan_ev": 0.44, "notes_on_hse06": ["Here a carrier lies mainly on the film's atoms beyond the defect's first neighbours at charge 0, in a trap that the film has anyway or that the defect made."]}], "states_in_hse06": [{"charge": "0", "unpaired_electrons": 1, "carriers": "some trapped elsewhere in the film", "lowest_of_the_charges_tried_at_fermi_levels": "below 0.88 eV", "formation_energy_in_r2scan_ev": 1.56, "bonds_of_the_added_Al": "O at 1.70, N at 1.86, N at 1.86, N at 1.87 Å", "atoms_with_most_spin": [{"atom": "N39", "spin": 0.66, "from_the_added_atom_angstrom": 3.1, "bonds": "Si at 1.75, Si at 1.81, Si at 1.87 Å"}, {"atom": "N38", "spin": 0.15, "from_the_added_atom_angstrom": 1.9, "bonds": "Si at 1.68, Si at 1.68, Al at 1.86 Å"}], "unpaired_electrons_tried_in_either_method": [1], "starts": {"HSE06": 3, "r²SCAN": 9}, "largest_force_ev_per_angstrom": 0.017, "relaxed_positions_of_atoms_that_moved_over_0.15_angstrom": {"N36": [9.32, 2.9, 7.79], "O44": [6.64, 8.05, 1.62], "O50": [5.94, 2.8, 5.17]}}, {"charge": "−1", "unpaired_electrons": 0, "lowest_of_the_charges_tried_at_fermi_levels": "above 0.88 eV", "formation_energy_in_r2scan_ev": 1.99, "correction_included_in_hse06_ev": 0.16, "bonds_of_the_added_Al": "O at 1.71, N at 1.84, N at 1.85, N at 1.89 Å", "unpaired_electrons_tried_in_either_method": [0], "starts": {"HSE06": 1, "r²SCAN": 7}, "largest_force_ev_per_angstrom": 0.022, "relaxed_positions_of_atoms_that_moved_over_0.15_angstrom": {"N36": [9.33, 2.89, 7.76]}}]}